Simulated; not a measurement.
{"formula": "HfZrAuIn", "space_group": "P4mm", "property": "Mössbauer parameters", "of": {"nucleus": "197Au"}, "method": {"name": "r²SCAN", "program": "dft", "known_error": "Those of linear gold(I) were 11 to 38% too small, and those of square-planar gold(III) up to 1.9 mm/s off, most of all where the measured one is near zero."}, "notes": ["Spin–orbit coupling is left out, which can move the gradients at and beside Hf, Au and In. In our tests it moved some heavy elements' by next to nothing, and Bi's in Bi₂Se₃ by over half.", "The line was fitted to shifts from −1.47 to +2.45 mm/s, so one outside that range may be further off."], "values": {"sites": {"Au": {"isomer_shift_mm_per_s": null, "quadrupole_splitting_mm_per_s": -2.15, "Vzz_1e21_V_per_m2": -20.3, "asymmetry": 0, "Vzz_axis": "along c"}}}, "structure": {"cell": {"a": 3.122, "c": 8.387}, "sites": [["Hf", "1a", 0, 0, 0], ["Zr", "1a", 0, 0, 0.4704], ["Au", "1b", 0.5, 0.5, 0.2291], ["In", "1b", 0.5, 0.5, 0.7367]], "relaxed_in": "r²SCAN", "starting_structure": "a calculated one from the Alexandria database"}, "ground_state": {"method": "r²SCAN", "program": "dft", "energy_above_hull_meV_per_atom": 84, "magnetic_order": "none"}, "notes_on_the_results": {"notes": ["The parameters are for atoms at rest. Velocities are for the γ ray of 77.3 keV. The splitting has the sign of eQVzz, for the ground level's tabulated quadrupole moment Q of +547 mb (Stone, IAEA, INDC(NDS)-0833, 2021).", "At Au the isomer shift comes out as +4.99 mm/s.", "By Löwdin's projections in the DFT code, Au's d orbitals hold 9.52 electrons, and dxy + dx²−y² − (dxz + dyz)/2 − dz² is +0.05, with z along the axis of Vzz. These counts move charge from anions to cations, so they compare only between sites with like neighbours, and to about 0.03 electron. A positive imbalance makes Vzz more positive, but uneven p orbitals, which aren't counted, often outweigh it.", "The isomer shift is against a source in Pt, from the density at the nucleus by a straight line that is fitted to the measured shifts of 12 sites. It misses those by nearly a fifth of their range, so the shift isn't given as a value."]}, "run_times": {"this_property": ["r²SCAN single point with electric field gradients (4 atoms, 12,168 k-points): 1.7 min on 4 vCPUs (Intel Xeon).", "r²SCAN single point with electric field gradients on a coarser k-mesh as a check (4 atoms, 4,732 k-points): 76 s on 4 vCPUs (Intel Xeon).", "r²SCAN single point (4 atoms, 2,560 k-points): 34 s on 4 vCPUs (AMD EPYC).", "Together these used 14 vCPU-minutes."]}}